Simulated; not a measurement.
{"series": "XPS lines: the C vacancy in a stack of SiO₂ on 4H-SiC(11-20), by its depth at interface 2, 4H-SiC(11-20) under SiO₂", "what_changes": "its depth. The atom with the hole differs too, as each member says", "about": "These values are gathered from the members' own records, and the series may have further members that aren't given here. A pair of members is compared in the methods that have both. The methods disagree on it if two put it in opposite orders, each by more than any stated margin, and it's otherwise too close to tell if one is within that margin. Signs are counted likewise. A percentage is null where the mean size is within the margin. Agreement between methods doesn't show that they're right.", "quantities": [{"quantity": "the change that the defect makes in an atom's O 1s binding energy, in eV, with the defect in charge 0", "methods_and_checks": ["XPS binding energies by ΔSCF in VASP 6.6.1, with plane waves to 420 eV and PAW potentials, in the screened hybrid HSE06, the meta-GGA r²SCAN and the GGA PBEsol, each self-consistent. A binding energy is the total energy with one core electron taken from one atom, less the ground state's, with the atoms held. The valence electrons relax about the hole. The hole is spherical and has no spin, and the other core electrons are frozen, so there are no multiplets, spin–orbit splittings, satellites or widths. The structures were relaxed beforehand in our DFT code's HSE06. The runs have the one k-point (¼, ¼, ¼). The electron leaves the cell, and the hole's periodic images are removed by this study's own solution of Komsa and Pasquarello's model, with the layers' calculated optical permittivities. That leaves a lone hole at its nearest interface, with the thick layer on each side going on for ever, and with any layer of under 8.5 Å between them as it is. No layer has free carriers. The defect has the lowest form that a search found near its site, from starts that were built by rule or proposed by learned potentials. It's named as it was built, and its bonds show what it became. Only a few of the added and near atoms have a hole. Most near ones were picked for a bond to an added atom or for the largest change of their potential in our DFT code, so they aren't typical. Each charge has the spin that a search for lower electronic states found in our DFT code, and keeps it with the hole. Of the charges that stayed at the defect, those given are up to three that HSE06 has lowest as the Fermi level crosses the gap of 4H-SiC, with the one at its top, and the neutral one of a bare O vacancy. None under −4 was tried, and those over +4 only for some impurities and added protons. The defect's own images are removed by that model too, with static permittivities, and its cell is lined up with the clean stack at the far atoms. Each binding energy is calculated as a difference from the same line in a gas, and put on an absolute scale by the measured O 1s at 539.9 eV in H₂O (as given in Huang, J. Chem. Theory Comput., 20, 7990, 2024). A shift uses no measured value. The valence edge of 4H-SiC is its bulk's, at the layer's middle in the clean stack, in each functional's own bands, and a crystal's includes spin–orbit coupling. Its distance from this cell's last filled level is our DFT code's, with r²SCAN's for PBEsol. A measurement from the Fermi level is higher by that level's height over the edge. Against measurements, this study's HSE06 values (r²SCAN's at metals) were off on average by 0.32 eV (28.4%) in 55 shifts of atoms at interfaces or defects (with the right sign in 50 of the 51 of 0.3 eV or more), 0.33 eV (12.1%) in 16 shifts between layers (with the right sign in 16 of the 16 of 0.3 eV or more) and 0.42 eV (42% of a typical shift of 1 eV) in 38 lines counted from another element's or from a metal's Fermi level. Our marks are 25% with nine right signs in ten for each of the first two groups, and 0.5 eV for the third. By those, the first misses. Without GeO₂'s values, whose miss led us to change Ge's PAW file, the first group was 0.29 eV (26.6%) off, and the first misses. 49 more measured values have no calculated one. A measured peak's assignment to a bonding is itself often inferred, and some were measured on another shell, as Ga's and Ge's 3d. Of the shifts in the first two groups, O's 12 were 0.50 eV (32.1%) off. As a test of the frozen core, HSE06's shifts between gas molecules were set against all-electron ΔSCF in PySCF: O 1s was, on average over 15 shifts, 0.02 eV (1%) off. Each value is one atom's, in one small model, and atoms of one bonding differ by a few tenths of an eV in a glass. The core is frozen but for the hole."], "members": [{"member": "a vacancy of C (built at C6), 0.8 Å into the 4H-SiC from interface 2: O199, 0.4 Å from the defect's centre, with bonds to three Si", "note": "With the defect in charge 0, a neighbouring O has moved into the vacant site; O199 lies 1.9 Å from its own site in the clean stack; O199 has moved onto the site of C6.", "HSE06": 1.04, "r²SCAN": 1.05, "PBEsol": 0.92}, {"member": "a vacancy of C (built at C32), 2.2 Å into the 4H-SiC from interface 2: O235, 0.4 Å from the defect's centre, with bonds to three Si", "note": "With the defect in charge 0, a neighbouring O has moved into the vacant site; O235 lies 3.2 Å from its own site in the clean stack; O235 has moved onto the site of C32.", "HSE06": 1.46, "r²SCAN": 1.41, "PBEsol": 1.31}], "agreement": {"margin": 0.1, "all methods": {"on_each_member's_sign": {"agree": 2, "disagree": 0}, "on_each_pair's_order": {"agree": 1, "disagree": 0}}, "r²SCAN against HSE06": {"on_each_member's_sign": {"agree": 2, "disagree": 0}, "on_each_pair's_order": {"agree": 1, "disagree": 0}, "mean_difference": -0.02, "mean_absolute_difference_as_percent_of_the_mean_size": 2.4, "mean_absolute_difference_in_changes_between_members_as_percent_of_their_mean_size": 14.3}, "PBEsol against HSE06": {"on_each_member's_sign": {"agree": 2, "disagree": 0}, "on_each_pair's_order": {"agree": 1, "disagree": 0}, "mean_difference": -0.135, "mean_absolute_difference_as_percent_of_the_mean_size": 10.8, "mean_absolute_difference_in_changes_between_members_as_percent_of_their_mean_size": 7.1}}}, {"quantity": "the change that the defect makes in an atom's Si 2p binding energy, in eV, with the defect in charge +2", "methods_and_checks": ["XPS binding energies by ΔSCF in VASP 6.6.1, with plane waves to 420 eV and PAW potentials, in the screened hybrid HSE06, the meta-GGA r²SCAN and the GGA PBEsol, each self-consistent. A binding energy is the total energy with one core electron taken from one atom, less the ground state's, with the atoms held. The valence electrons relax about the hole. The hole is spherical and has no spin, and the other core electrons are frozen, so there are no multiplets, spin–orbit splittings, satellites or widths. The structures were relaxed beforehand in our DFT code's HSE06. The runs have the one k-point (¼, ¼, ¼). The electron leaves the cell, and the hole's periodic images are removed by this study's own solution of Komsa and Pasquarello's model, with the layers' calculated optical permittivities. That leaves a lone hole at its nearest interface, with the thick layer on each side going on for ever, and with any layer of under 8.5 Å between them as it is. No layer has free carriers. The defect has the lowest form that a search found near its site, from starts that were built by rule or proposed by learned potentials. It's named as it was built, and its bonds show what it became. Only a few of the added and near atoms have a hole. Most near ones were picked for a bond to an added atom or for the largest change of their potential in our DFT code, so they aren't typical. Each charge has the spin that a search for lower electronic states found in our DFT code, and keeps it with the hole. Of the charges that stayed at the defect, those given are up to three that HSE06 has lowest as the Fermi level crosses the gap of 4H-SiC, with the one at its top, and the neutral one of a bare O vacancy. None under −4 was tried, and those over +4 only for some impurities and added protons. The defect's own images are removed by that model too, with static permittivities, and its cell is lined up with the clean stack at the far atoms. Each binding energy is calculated as a difference from the same line in a gas, and put on an absolute scale by the measured Si 2p at 107.3 eV in SiH₄ (as given in Ozaki, arXiv:1607.05544, 2016). A shift uses no measured value. The valence edge of 4H-SiC is its bulk's, at the layer's middle in the clean stack, in each functional's own bands, and a crystal's includes spin–orbit coupling. Its distance from this cell's last filled level is our DFT code's, with r²SCAN's for PBEsol. A measurement from the Fermi level is higher by that level's height over the edge. Against measurements, this study's HSE06 values (r²SCAN's at metals) were off on average by 0.32 eV (28.4%) in 55 shifts of atoms at interfaces or defects (with the right sign in 50 of the 51 of 0.3 eV or more), 0.33 eV (12.1%) in 16 shifts between layers (with the right sign in 16 of the 16 of 0.3 eV or more) and 0.42 eV (42% of a typical shift of 1 eV) in 38 lines counted from another element's or from a metal's Fermi level. Our marks are 25% with nine right signs in ten for each of the first two groups, and 0.5 eV for the third. By those, the first misses. Without GeO₂'s values, whose miss led us to change Ge's PAW file, the first group was 0.29 eV (26.6%) off, and the first misses. 49 more measured values have no calculated one. A measured peak's assignment to a bonding is itself often inferred, and some were measured on another shell, as Ga's and Ge's 3d. Of the shifts in the first two groups, Si's 36 were 0.20 eV (10.8%) off. As a test of the frozen core, HSE06's shifts between gas molecules were set against all-electron ΔSCF in PySCF: Si 2p was, on average over 5 shifts, 0.26 eV (12%) too large. Each value is one atom's, in one small model, and atoms of one bonding differ by a few tenths of an eV in a glass. The core is frozen but for the hole."], "members": [{"member": "a vacancy of C (built at C6), 0.8 Å into the 4H-SiC from interface 2: Si5, 1.7 Å from the defect's centre, with bonds to two C and two O", "note": "With the defect in charge +2, a neighbouring O has moved into the vacant site; O199 lies 1.7 Å from its own site in the clean stack; O199 has moved onto the site of C6.", "HSE06": 2.46, "r²SCAN": 2.43, "PBEsol": 2.24}, {"member": "a vacancy of C (built at C6), 0.8 Å into the 4H-SiC from interface 2: Si7, 1.9 Å from the defect's centre, with bonds to two C and two O", "note": "With the defect in charge +2, a neighbouring O has moved into the vacant site; O199 lies 1.7 Å from its own site in the clean stack; O199 has moved onto the site of C6. Going by the potential at this atom in our DFT code's HSE06, a cell of twice the area would add -0.10 eV to its line.", "HSE06": 2.21, "r²SCAN": 2.18, "PBEsol": 2.0}, {"member": "a vacancy of C (built at C70), 6.9 Å into the 4H-SiC from interface 2: Si69, 2.1 Å from the defect's centre, with bonds to three C", "HSE06": 1.17, "r²SCAN": 1.01}], "agreement": {"margin": 0.1, "all methods": {"on_each_member's_sign": {"agree": 3, "disagree": 0}, "on_each_pair's_order": {"agree": 3, "disagree": 0}}, "r²SCAN against HSE06": {"on_each_member's_sign": {"agree": 3, "disagree": 0}, "on_each_pair's_order": {"agree": 3, "disagree": 0}, "mean_difference": -0.0733, "mean_absolute_difference_as_percent_of_the_mean_size": 3.8, "mean_absolute_difference_in_changes_between_members_as_percent_of_their_mean_size": 10.1}, "PBEsol against HSE06": {"on_each_member's_sign": {"agree": 2, "disagree": 0}, "on_each_pair's_order": {"agree": 1, "disagree": 0}, "mean_difference": -0.215, "mean_absolute_difference_as_percent_of_the_mean_size": 9.2, "mean_absolute_difference_in_changes_between_members_as_percent_of_their_mean_size": 4.0}}}, {"quantity": "the change that the defect makes in an atom's Si 2p binding energy, in eV, with the defect in charge 0", "methods_and_checks": ["XPS binding energies by ΔSCF in VASP 6.6.1, with plane waves to 420 eV and PAW potentials, in the screened hybrid HSE06, the meta-GGA r²SCAN and the GGA PBEsol, each self-consistent. A binding energy is the total energy with one core electron taken from one atom, less the ground state's, with the atoms held. The valence electrons relax about the hole. The hole is spherical and has no spin, and the other core electrons are frozen, so there are no multiplets, spin–orbit splittings, satellites or widths. The structures were relaxed beforehand in our DFT code's HSE06. The runs have the one k-point (¼, ¼, ¼). The electron leaves the cell, and the hole's periodic images are removed by this study's own solution of Komsa and Pasquarello's model, with the layers' calculated optical permittivities. That leaves a lone hole at its nearest interface, with the thick layer on each side going on for ever, and with any layer of under 8.5 Å between them as it is. No layer has free carriers. The defect has the lowest form that a search found near its site, from starts that were built by rule or proposed by learned potentials. It's named as it was built, and its bonds show what it became. Only a few of the added and near atoms have a hole. Most near ones were picked for a bond to an added atom or for the largest change of their potential in our DFT code, so they aren't typical. Each charge has the spin that a search for lower electronic states found in our DFT code, and keeps it with the hole. Of the charges that stayed at the defect, those given are up to three that HSE06 has lowest as the Fermi level crosses the gap of 4H-SiC, with the one at its top, and the neutral one of a bare O vacancy. None under −4 was tried, and those over +4 only for some impurities and added protons. The defect's own images are removed by that model too, with static permittivities, and its cell is lined up with the clean stack at the far atoms. Each binding energy is calculated as a difference from the same line in a gas, and put on an absolute scale by the measured Si 2p at 107.3 eV in SiH₄ (as given in Ozaki, arXiv:1607.05544, 2016). A shift uses no measured value. The valence edge of 4H-SiC is its bulk's, at the layer's middle in the clean stack, in each functional's own bands, and a crystal's includes spin–orbit coupling. Its distance from this cell's last filled level is our DFT code's, with r²SCAN's for PBEsol. A measurement from the Fermi level is higher by that level's height over the edge. Against measurements, this study's HSE06 values (r²SCAN's at metals) were off on average by 0.32 eV (28.4%) in 55 shifts of atoms at interfaces or defects (with the right sign in 50 of the 51 of 0.3 eV or more), 0.33 eV (12.1%) in 16 shifts between layers (with the right sign in 16 of the 16 of 0.3 eV or more) and 0.42 eV (42% of a typical shift of 1 eV) in 38 lines counted from another element's or from a metal's Fermi level. Our marks are 25% with nine right signs in ten for each of the first two groups, and 0.5 eV for the third. By those, the first misses. Without GeO₂'s values, whose miss led us to change Ge's PAW file, the first group was 0.29 eV (26.6%) off, and the first misses. 49 more measured values have no calculated one. A measured peak's assignment to a bonding is itself often inferred, and some were measured on another shell, as Ga's and Ge's 3d. Of the shifts in the first two groups, Si's 36 were 0.20 eV (10.8%) off. As a test of the frozen core, HSE06's shifts between gas molecules were set against all-electron ΔSCF in PySCF: Si 2p was, on average over 5 shifts, 0.26 eV (12%) too large. Each value is one atom's, in one small model, and atoms of one bonding differ by a few tenths of an eV in a glass. The core is frozen but for the hole."], "members": [{"member": "a vacancy of C (built at C6), 0.8 Å into the 4H-SiC from interface 2: Si5, 1.7 Å from the defect's centre, with bonds to two C, two O and one Si", "note": "With the defect in charge 0, a neighbouring O has moved into the vacant site; O199 lies 1.9 Å from its own site in the clean stack; O199 has moved onto the site of C6.", "HSE06": 0.48, "r²SCAN": 0.42, "PBEsol": 0.41}, {"member": "a vacancy of C (built at C6), 0.8 Å into the 4H-SiC from interface 2: Si7, 1.9 Å from the defect's centre, with bonds to two C and two O", "note": "With the defect in charge 0, a neighbouring O has moved into the vacant site; O199 lies 1.9 Å from its own site in the clean stack; O199 has moved onto the site of C6.", "HSE06": 0.92, "r²SCAN": 0.94, "PBEsol": 0.86}, {"member": "a vacancy of C (built at C32), 2.2 Å into the 4H-SiC from interface 2: Si19, 1.9 Å from the defect's centre, with bonds to three C and one O", "note": "With the defect in charge 0, a neighbouring O has moved into the vacant site; O235 lies 3.2 Å from its own site in the clean stack; O235 has moved onto the site of C32.", "HSE06": 1.1, "r²SCAN": 1.08, "PBEsol": 0.99}, {"member": "a vacancy of C (built at C70), 6.9 Å into the 4H-SiC from interface 2: Si69, 1.8 Å from the defect's centre, with bonds to three C", "HSE06": -0.36, "r²SCAN": -0.41, "PBEsol": -0.34}], "agreement": {"margin": 0.1, "all methods": {"on_each_member's_sign": {"agree": 4, "disagree": 0}, "on_each_pair's_order": {"agree": 6, "disagree": 0}}, "r²SCAN against HSE06": {"on_each_member's_sign": {"agree": 4, "disagree": 0}, "on_each_pair's_order": {"agree": 6, "disagree": 0}, "mean_difference": -0.0275, "mean_absolute_difference_as_percent_of_the_mean_size": 5.2, "mean_absolute_difference_in_changes_between_members_as_percent_of_their_mean_size": 5.6}, "PBEsol against HSE06": {"on_each_member's_sign": {"agree": 4, "disagree": 0}, "on_each_pair's_order": {"agree": 6, "disagree": 0}, "mean_difference": -0.055, "mean_absolute_difference_as_percent_of_the_mean_size": 9.1, "mean_absolute_difference_in_changes_between_members_as_percent_of_their_mean_size": 8.3}}}, {"quantity": "the change that the defect makes in an atom's C 1s binding energy, in eV, with the defect in charge 0", "methods_and_checks": ["XPS binding energies by ΔSCF in VASP 6.6.1, with plane waves to 420 eV and PAW potentials, in the screened hybrid HSE06, the meta-GGA r²SCAN and the GGA PBEsol, each self-consistent. A binding energy is the total energy with one core electron taken from one atom, less the ground state's, with the atoms held. The valence electrons relax about the hole. The hole is spherical and has no spin, and the other core electrons are frozen, so there are no multiplets, spin–orbit splittings, satellites or widths. The structures were relaxed beforehand in our DFT code's HSE06. The runs have the one k-point (¼, ¼, ¼). The electron leaves the cell, and the hole's periodic images are removed by this study's own solution of Komsa and Pasquarello's model, with the layers' calculated optical permittivities. That leaves a lone hole at its nearest interface, with the thick layer on each side going on for ever, and with any layer of under 8.5 Å between them as it is. No layer has free carriers. The defect has the lowest form that a search found near its site, from starts that were built by rule or proposed by learned potentials. It's named as it was built, and its bonds show what it became. Only a few of the added and near atoms have a hole. Most near ones were picked for a bond to an added atom or for the largest change of their potential in our DFT code, so they aren't typical. Each charge has the spin that a search for lower electronic states found in our DFT code, and keeps it with the hole. Of the charges that stayed at the defect, those given are up to three that HSE06 has lowest as the Fermi level crosses the gap of 4H-SiC, with the one at its top, and the neutral one of a bare O vacancy. None under −4 was tried, and those over +4 only for some impurities and added protons. The defect's own images are removed by that model too, with static permittivities, and its cell is lined up with the clean stack at the far atoms. Each binding energy is calculated as a difference from the same line in a gas, and put on an absolute scale by the measured C 1s at 290.91 eV in CH₄ (as given in Huang, J. Chem. Theory Comput., 20, 7990, 2024). A shift uses no measured value. The valence edge of 4H-SiC is its bulk's, at the layer's middle in the clean stack, in each functional's own bands, and a crystal's includes spin–orbit coupling. Its distance from this cell's last filled level is our DFT code's, with r²SCAN's for PBEsol. A measurement from the Fermi level is higher by that level's height over the edge. Against measurements, this study's HSE06 values (r²SCAN's at metals) were off on average by 0.32 eV (28.4%) in 55 shifts of atoms at interfaces or defects (with the right sign in 50 of the 51 of 0.3 eV or more), 0.33 eV (12.1%) in 16 shifts between layers (with the right sign in 16 of the 16 of 0.3 eV or more) and 0.42 eV (42% of a typical shift of 1 eV) in 38 lines counted from another element's or from a metal's Fermi level. Our marks are 25% with nine right signs in ten for each of the first two groups, and 0.5 eV for the third. By those, the first misses. Without GeO₂'s values, whose miss led us to change Ge's PAW file, the first group was 0.29 eV (26.6%) off, and the first misses. 49 more measured values have no calculated one. A measured peak's assignment to a bonding is itself often inferred, and some were measured on another shell, as Ga's and Ge's 3d. As a test of the frozen core, HSE06's shifts between gas molecules were set against all-electron ΔSCF in PySCF: C 1s was, on average over 6 shifts, 0.09 eV (2%) off, mostly too large. Each value is one atom's, in one small model, and atoms of one bonding differ by a few tenths of an eV in a glass. The core is frozen but for the hole."], "members": [{"member": "a vacancy of C (built at C32), 2.2 Å into the 4H-SiC from interface 2: C14, 2.9 Å from the defect's centre, with bonds to three Si", "note": "With the defect in charge 0, a neighbouring O has moved into the vacant site; O235 lies 3.2 Å from its own site in the clean stack; O235 has moved onto the site of C32.", "HSE06": -3.84, "r²SCAN": -3.79, "PBEsol": -3.59}, {"member": "a vacancy of C (built at C70), 6.9 Å into the 4H-SiC from interface 2: C38, 3.1 Å from the defect's centre, with bonds to four Si", "HSE06": -0.14, "r²SCAN": -0.13, "PBEsol": -0.12}], "agreement": {"margin": 0.1, "all methods": {"on_each_member's_sign": {"agree": 2, "disagree": 0}, "on_each_pair's_order": {"agree": 1, "disagree": 0}}, "r²SCAN against HSE06": {"on_each_member's_sign": {"agree": 2, "disagree": 0}, "on_each_pair's_order": {"agree": 1, "disagree": 0}, "mean_difference": 0.03, "mean_absolute_difference_as_percent_of_the_mean_size": 1.5, "mean_absolute_difference_in_changes_between_members_as_percent_of_their_mean_size": 1.1}, "PBEsol against HSE06": {"on_each_member's_sign": {"agree": 2, "disagree": 0}, "on_each_pair's_order": {"agree": 1, "disagree": 0}, "mean_difference": 0.135, "mean_absolute_difference_as_percent_of_the_mean_size": 6.8, "mean_absolute_difference_in_changes_between_members_as_percent_of_their_mean_size": 6.2}}}]}